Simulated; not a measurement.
{"formula": "SrEuCu2Sn4", "space_group": "Amm2", "property": "Mössbauer parameters", "of": {"nucleus": "119Sn"}, "method": {"name": "r²SCAN", "program": "dft", "known_error": "In our tests its isomer shifts missed 27 measured ones by 0.12 mm/s on average, and its splittings were typically a quarter off, and too large for tin(II)."}, "notes": ["The parameters are for atoms at rest. Velocities are for the γ ray of 23.87 keV. The splitting has the sign of eQVzz, for the excited level's tabulated quadrupole moment Q of −132 mb (Stone, IAEA, INDC(NDS)-0833, 2021). A site's number counts its element's sites in the structure's order.", "The hyperfine field rests on the calculated magnetic order, leaves out its orbital and dipolar parts, and isn't given as a value. At Sb in Pd₂MnSb it was 15% too large (Phys. Rev. C 13, OSTI 7362589).", "The isomer shift is against CaSnO₃ or SnO₂, from the density at the nucleus by a straight line that is fitted to the measured shifts of 27 sites. How well it ranks similar crystals hasn't been tested.", "Spin–orbit coupling is left out, which can move the gradients at and beside Eu and Sn. In our tests it moved some heavy elements' by next to nothing, and Bi's in Bi₂Se₃ by over half.", "The gradients are those of the magnetic state, whose order, uneven filling of the orbitals or slight distortion can give a site a gradient or an asymmetry that the structure's symmetry forbids.", "The remaining notes are on the crystal's structure and ground state.", "r²SCAN puts Eu's filled 4f levels too high, which narrows the gap of a compound of divalent Eu or closes it, and its volume can be 5% too small.", "r²SCAN can choose the wrong magnetic order in a metal."], "values": {"sites": {"Sn1": {"isomer_shift_mm_per_s": 2.01, "quadrupole_splitting_mm_per_s": 1.5, "Vzz_1e21_V_per_m2": -18.0, "asymmetry": 0.12, "Vzz_axis": "along c", "contact_hyperfine_field_T": null}, "Sn2": {"isomer_shift_mm_per_s": 1.89, "quadrupole_splitting_mm_per_s": -0.74, "Vzz_1e21_V_per_m2": 8.97, "asymmetry": 0.04, "Vzz_axis": "along a", "contact_hyperfine_field_T": null}, "Sn3": {"isomer_shift_mm_per_s": 1.91, "quadrupole_splitting_mm_per_s": -0.74, "Vzz_1e21_V_per_m2": 8.92, "asymmetry": 0.08, "Vzz_axis": "along a", "contact_hyperfine_field_T": null}, "Sn4": {"isomer_shift_mm_per_s": 2.01, "quadrupole_splitting_mm_per_s": 1.52, "Vzz_1e21_V_per_m2": -18.3, "asymmetry": 0.11, "Vzz_axis": "along c", "contact_hyperfine_field_T": null}}, "mean_isomer_shift_mm_per_s": 1.95}, "structure": {"cell": {"a": 4.526, "b": 4.559, "c": 19.323}, "sites": [["Sr", "2a", 0, 0, 0], ["Eu", "2b", 0.5, 0, 0.2161], ["Cu", "2a", 0, 0, 0.7827], ["Cu", "2b", 0.5, 0, 0.4321], ["Sn", "2a", 0, 0, 0.357], ["Sn", "2a", 0, 0, 0.652], ["Sn", "2b", 0.5, 0, 0.5653], ["Sn", "2b", 0.5, 0, 0.8562]], "relaxed_in": "r²SCAN", "starting_structure": "a calculated one from the Open Quantum Materials Database"}, "ground_state": {"method": "r²SCAN", "program": "dft", "energy_above_hull_meV_per_atom": 0, "magnetic_order": "antiferromagnetic"}, "notes_on_the_results": {"notes": ["At Sn1 the calculation gives a contact hyperfine field of zero.", "At Sn2 the calculation gives a contact hyperfine field of zero.", "At Sn3 the calculation gives a contact hyperfine field of size 1.2 T.", "At Sn4 the calculation gives a contact hyperfine field of size 1.6 T.", "By Löwdin's projections, Sn1's valence shell holds 1.45 s and 2.93 p electrons, of which the p orbital along the axis of Vzz holds 1.17 electrons, and the two across it 0.88 each on average; Sn2's valence shell holds 1.32 s and 2.92 p electrons, of which the p orbital along the axis of Vzz holds 0.85 electrons, and the two across it 1.04 each on average; Sn4's valence shell holds 1.45 s and 2.94 p electrons, of which the p orbital along the axis of Vzz holds 1.18 electrons, and the two across it 0.88 each on average. These counts move charge from anions to cations, so they compare only between sites with like neighbours, and to about 0.03 electron. In our tests such counts followed large changes of a gradient, but not always those of about 10%. In a few test crystals an s electron was worth about +3.6 mm/s of shift, and a p electron −0.4.", "The remaining notes are on the crystal's structure and ground state.", "Spin–orbit coupling takes the ground state's density of states at the Fermi level from 0.36 to 0.44 per eV per atom."]}, "run_times": {"this_property": ["r²SCAN single point with electric field gradients, 2 runs (16 atoms, spin-polarised): 61 s (240 k-points) and 2.2 min (605 k-points) on 16 vCPUs (AMD EPYC).", "r²SCAN single point (16 atoms, 288 k-points, spin-polarised): 86 s on 16 vCPUs (AMD EPYC).", "Together these used 75 vCPU-minutes."]}}